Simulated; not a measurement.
{"formula": "Mg4AuIn3", "space_group": "P4/mmm", "property": "orbital make-up of the electronic states", "method": {"name": "r²SCAN, with Löwdin's projections of the states", "program": "our DFT code", "known_error": "In our tests on 61 crystals, our DFT code and VASP agreed within 0.05 eV on a centre and 1 point on a share nine times in ten, but another choice of orbitals often changes a share by 10 to 60% of itself, and typically moves a centre by 0.1 eV, or by 0.3 for an early metal's d and 0.7 for a metal's p."}, "notes": ["Our DFT code projects the states on free atoms' orbitals, made orthogonal by Löwdin's method, and our own script averages over energy, so counts and shares are approximate.", "A shell's centre is the mean energy of the middle 80% of its filled states, over all its element's atoms, and its marks are the means around their 10% and 90% points. Its count includes its share of the bonds, so a formally empty shell has one too.", "Energies are from the Fermi level, and states are counted down to −12 eV, or −17 for In 5s and In 5p. A shell may have gaps between its marks, so its centre is a mean and needn't be a level. Weight in a distant band can pull a mark far out, and the centre too.", "Densities of states are of both spins, and are converged to about 5%, except beside narrow peaks and in dips. Those at the Fermi level are averaged over about 0.1 eV, so beside a steep edge they take in its tail.", "These states are calculated without spin–orbit coupling, which would split Au 5d and In 5p."], "caution": "Some of these results are doubtful; see the notes after them.", "structure": {"cell": {"a": 3.255, "c": 16.224}, "sites": [["Mg", "2g", 0, 0, 0.0992], ["Mg", "2g", 0, 0, 0.3664], ["Au", "1c", 0.5, 0.5, 0], ["In", "1d", 0.5, 0.5, 0.5], ["In", "2h", 0.5, 0.5, 0.2349]], "relaxed_in": "r²SCAN", "starting_structure": "a calculated one from the Alexandria database"}, "values": {"filled_shells": {"Au 5d": {"electrons_per_atom": 9.8, "centre_eV": -5.22, "lower_mark_eV": -6.1, "upper_mark_eV": -4.1}, "In 5s": {"electrons_per_atom": 1.5, "centre_eV": -5.4, "lower_mark_eV": -8.4, "upper_mark_eV": -1.4}, "In 5p": {"electrons_per_atom": 2.8, "centre_eV": -3.0, "lower_mark_eV": -6.8, "upper_mark_eV": -0.6}}, "states_at_the_fermi_level_per_eV_per_atom": 0.37, "mean_states_per_eV_per_atom_in_ranges_from_the_fermi_level": {"−1.5 to 0 eV": 0.34, "−0.3 to 0 eV": 0.37, "0 to 0.3 eV": 0.36, "0 to 1.5 eV": 0.36}, "shares_at_the_fermi_level_percent": {"In 5p": 44, "In 5s": 12, "Au 5d": 2, "the rest": 42}, "states_at_the_fermi_level_per_eV_per_atom_of_its_element": {"Au 5d": 0.047, "In 5s": 0.12, "In 5p": 0.44}}, "ground_state": {"method": "r²SCAN", "program": "our DFT code", "energy_above_hull_meV_per_atom": 15, "magnetic_order": "none"}, "notes_on_the_results": {"notes": ["Within 1.5 eV of the Fermi level the density of states, per eV and atom and averaged over about 0.1 eV, is highest (0.38) at the upper end of that range. Within 1.5 eV of the Fermi level it is lowest (0.30) at −0.45 eV.", "The rest of the states lies in shells that aren't named, such as most elements' outer s, or in no orbital, as between the atoms. At the Fermi level it is so large that the named shells are a poor description. Most metals' empty p shells aren't projected on, so their neighbours' counts and shares take in part of that weight."]}, "run_times": {"this_property": ["Our DFT code, r²SCAN single point with density of states (8 atoms, 363 k-points, 1,600-point k-mesh for the density of states): 11 s on 16 vCPUs (AMD EPYC)."]}}